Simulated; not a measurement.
{"formula": "Ca10V6O25", "space_group": "P-3", "property": "Bader charges", "method": {"name": "r²SCAN, with Bader's analysis of the density", "program": "our DFT code", "known_error": "In our tests on over 100 crystals, our DFT code's and VASP's mean charges of an element differed by 0.01 e in the median, and by about 0.3 e at most, in perchlorates, where our DFT code's match a calculation with all the electrons."}, "notes": ["Sites are numbered by element in the order of the structure's list, and are given only where an element's atoms differ by 0.05 e or more.", "A Bader charge is not an oxidation state: in a salt it's usually smaller, and in an alloy it also counts how the atoms share the space.", "Our own script averages the atoms' charges, and gives any maximum of the density on a bond between two like atoms of a non-metal or metalloid to those atoms.", "The remaining notes are on the crystal's structure and ground state.", "In our tests on thirteen oxides of pentavalent V, the gap in r²SCAN was from 13% narrower than the measured one to 30% wider, and more often wider."], "caution": "The crystal's structure or ground state is in some doubt; see the notes after the results.", "structure": {"cell": {"a": 9.799, "c": 6.771}, "sites": [["Ca", "2d", "1/3", "2/3", 0.0164], ["Ca", "2d", "1/3", "2/3", 0.5208], ["Ca", "6g", 0.0122, 0.2411, 0.2288], ["V", "6g", 0.0273, 0.6255, 0.2596], ["O", "1a", 0, 0, 0], ["O", "6g", 0.0681, 0.7638, 0.4368], ["O", "6g", 0.1035, 0.7362, 0.052], ["O", "6g", 0.1297, 0.5256, 0.289], ["O", "6g", 0.1691, 0.4966, 0.7612]], "relaxed_in": "r²SCAN", "starting_structure": "a calculated one from the Materials Project"}, "values": {"mean_charges_e": {"Ca": 1.63, "V": 2.23, "O": -1.19}, "charges_of_unlike_sites_e": {"O1": -1.56, "O2": -1.16, "O3": -1.17, "O4": -1.22, "O5": -1.15}, "mean_basin_volumes_Å3": {"Ca": 12.5, "V": 7.3, "O": 15.7}}, "ground_state": {"method": "r²SCAN", "program": "our DFT code", "energy_above_hull_meV_per_atom": 24, "magnetic_order": "none"}, "notes_on_the_results": {"notes": ["The remaining notes are on the crystal's structure and ground state.", "The crystal lies 24 meV per atom above another structure of this formula, one from the Materials Project in space group P-6."]}, "run_times": {"this_property": ["Our DFT code, r²SCAN single point with Bader charges (41 atoms, 72 k-points): 21 s on 16 vCPUs (AMD EPYC)."]}}